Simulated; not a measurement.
{"formula": "Sc3MnPd2", "space_group": "Pmmm", "property": "relaxed structure and formation energy", "method": {"name": "r²SCAN", "program": "dft", "known_error": "On magnetic metals in our tests, it missed measured formation enthalpies by 0.08 eV per atom and volumes by 2% on average. Its competing phases and elements may have used any of our builds. Put on one zero, their energies agreed within 0.13 meV per atom in nine of ten, but about one magnetic run in fifty ended in another state."}, "notes": ["A learned potential took the relaxation's first steps, and DFT finished it. No distortion of lower symmetry was looked for, except any that an order of spins or orbitals brings, so the crystal may be unstable against one.", "The hull is built from a list of measured and predicted phases of these elements, in the same method. Most of those were relaxed by a learned potential and then loosely by DFT, which in a few left the potential's cell as it was.", "In our tests the cohesive energies of 22 transition metals missed by 0.4 eV per atom on average, and a compound carries its elements' errors in proportion.", "The states at the Fermi level are averaged over about 0.1 eV.", "A label such as Sc1 counts that element's sites, in the structure's order.", "The formation energy is relative to hcp Sc (ferromagnetic in r²SCAN, unlike the real metal; the moments lower that metal by about 40 meV per Sc atom), antiferromagnetic δ-Mn (lower in r²SCAN than its usual form) and fcc Pd (ferromagnetic in r²SCAN, unlike the real metal; the moments lower that metal by about 10 meV per Pd atom).", "Our list of phases has no other structure of this formula, so none was compared.", "r²SCAN can give a metal moments that are too large, or that the real one lacks, and can choose the wrong order."], "structure": {"cell": {"a": 3.303, "b": 6.673, "c": 9.897}, "sites": [["Sc", "1a", 0, 0, 0], ["Sc", "1e", 0, 0.5, 0], ["Sc", "2q", 0, 0, 0.3193], ["Sc", "2r", 0, 0.5, 0.3368], ["Mn", "2p", 0.5, 0.2156, 0.5], ["Pd", "4v", 0.5, 0.2585, 0.1611]], "relaxed_in": "r²SCAN", "before_relaxation": {"source": "a calculated one from the Alexandria database", "space_group": "P4/mmm", "cell": {"a": 3.27, "c": 10.002}, "sites": [["Sc", "1a", 0, 0, 0], ["Sc", "2g", 0, 0, 0.3378], ["Mn", "1d", 0.5, 0.5, 0.5], ["Pd", "2h", 0.5, 0.5, 0.1638]]}}, "values": {"formation_energy_eV_per_atom": -0.621, "energy_above_hull_meV_per_atom": 33, "cohesive_energy_eV_per_atom": 4.54, "band_gap_eV": 0.0, "states_at_fermi_level_per_eV_per_atom": 0.68, "unenhanced_sommerfeld_coefficient_mJ_per_K2_per_mol_of_atoms": 1.6, "density_g_per_cm3": 6.13, "volume_Å3_per_atom": 18.18, "magnetic_order": "ferromagnetic", "kind_of_order_is_decided_in_this_method": true, "net_moment_μB_per_formula_unit": 3.09, "dimensions_of_bonding": 3, "is_polar": false, "nearest_neighbours_Å": {"Sc–Pd": 2.81, "Sc–Mn": 2.83}, "neighbours": {"Sc1": "8 Pd at 2.87 Å and 6 Sc (2 at 3.16, 2 at 3.30 and 2 at 3.34 Å)", "Sc2": "8 Pd at 2.81 Å and 6 Sc (2 at 3.30, 2 at 3.33 and 2 at 3.34 Å)", "Sc3": "4 Mn at 2.83 Å, 4 Pd at 2.86 Å and 6 Sc at 3.16 to 3.58 Å", "Sc4": "4 Pd at 2.89 Å, 4 Mn at 2.99 Å and 6 Sc at 3.23 to 3.34 Å", "Mn": "8 Sc (4 at 2.83 and 4 at 2.99 Å), 3 Mn (1 at 2.88 and 2 at 3.30 Å) and 2 Pd at 3.37 Å", "Pd": "8 Sc at 2.81 to 2.89 Å, 4 Pd (1 at 3.19, 1 at 3.22 and 2 at 3.30 Å) and 1 Mn at 3.37 Å"}, "lowest_mixture_of_other_formulas": [{"formula": "ScPd", "space_group": "Pm-3m", "share_of_atoms": 0.5, "formation_energy_eV_per_atom": -0.908, "structure_is_from": "the Materials Project"}, {"formula": "ScMn2", "space_group": "Fd-3m", "share_of_atoms": 0.25, "formation_energy_eV_per_atom": -0.138, "structure_is_by_analogy": true}, {"formula": "Sc2Pd", "space_group": "Fd-3m", "share_of_atoms": 0.25, "formation_energy_eV_per_atom": -0.662, "structure_is_from": "the Materials Project"}], "energy_above_that_mixture_meV_per_atom": 33}, "notes_on_the_results": {"notes": ["The crystal's relaxation began in space group P4/mmm with 6 atoms in the primitive cell, and didn't keep that symmetry."]}, "run_times": {"relaxation_and_ground_state": ["The learned potential PET-OMat, first guess at the structure, which DFT may not use (6 atoms): 7 s on 4 vCPUs (AMD EPYC).", "r²SCAN single point, 10 runs (spin-polarised): from 7 s (6 atoms, 100 k-points) to 35 s (6 atoms, 1,024 k-points) on 4 vCPUs (AMD EPYC), summing to 3.3 min.", "r²SCAN single point, 10 runs (spin-polarised): from 11 s (12 atoms, 216 k-points, light settings) to 51 s (24 atoms, 216 k-points) on 16 vCPUs (AMD EPYC), summing to 4.2 min.", "r²SCAN relaxation, 9 runs (spin-polarised): from 13 s (6 atoms, 384 k-points, 6 steps) to 1.8 min (24 atoms, 96 k-points, 9 steps) on 16 vCPUs (AMD EPYC), summing to 7.3 min.", "r²SCAN single point with band energies (12 atoms, 432 k-points, bands at 210 k-points, spin-polarised): 39 s on 16 vCPUs (AMD EPYC).", "Together these used 3.5 vCPU-hours."]}}